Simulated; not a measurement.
{"formula": "Sc4Co2Sn5", "space_group": "P2/m", "property": "plasma frequency and Fermi velocity", "method": {"name": "r²SCAN", "program": "The DFT code and BoltzTraP2 26.3.1", "known_error": "In our tests on 28 metals, its plasma frequencies missed the measured ones by 13% in the median and were mostly too high, most of all in the magnets Fe and FeSn, at 1.7 and 2.6 times the measured."}, "notes": ["BoltzTraP2 interpolated the bands from 2540 irreducible k-points. The sums over the Fermi surface are at 300 K, without spin–orbit coupling. The plasma frequency is Drude's, unscreened. All electrons are taken to have one mean free path λ, which isn't calculated. Correlations that make electrons heavier are left out.", "These are the figures of the magnetic order that is given, and can change much with that order.", "The remaining notes are on the crystal's structure and ground state.", "r²SCAN puts the magnetic metals Cr, Fe and Co too low in energy beside many of their compounds, so one that has been made can seem unstable, most of all where that element is among its competing phases.", "r²SCAN can give a metal moments that are too large, or that the real one lacks, and can choose the wrong order."], "caution": "The crystal's structure or ground state is in some doubt; see the notes after the results.", "structure": {"cell": {"a": 7.454, "b": 3.318, "c": 9.149, "beta": 92.94}, "sites": [["Sc", "2m", 0.2993, 0, 0.1522], ["Sc", "2m", 0.3003, 0, 0.5669], ["Co", "2n", 0.4194, 0.5, 0.3632], ["Sn", "1b", 0, 0.5, 0], ["Sn", "2n", 0.0498, 0.5, 0.339], ["Sn", "2n", 0.364, 0.5, 0.8581]], "relaxed_in": "r²SCAN", "starting_structure": "a calculated one from the Alexandria database"}, "values": {"plasma_frequency_eV": 3.65, "rms_fermi_velocity_1e5_m_per_s": 5.32, "resistivity_times_mean_free_path_1e-16_ohm_m2": 20.8, "lowest_plasma_frequency_eV": 2.44, "highest_plasma_frequency_eV": 5.05, "resistivity_times_mean_free_path_along_best_axis_1e-16_ohm_m2": 11.4, "resistivity_times_mean_free_path_along_worst_axis_1e-16_ohm_m2": 39.9}, "ground_state": {"method": "r²SCAN", "program": "dft", "energy_above_hull_meV_per_atom": 68, "magnetic_order": "antiferromagnetic", "kind_of_order_is_decided_in_this_method": false}, "notes_on_the_results": {"notes": ["The plasma frequency is 5.05 eV along b, 2.94 at 2° from c and 2.44 at 2° from the normal to the bc plane, with a root mean square of 3.65. On their own k-mesh, these sums have 0.37 states per eV and atom at the Fermi level.", "The resistivity times λ is 11.4 × 10⁻¹⁶ Ω m² along b, 32.0 at 9° from c and 39.9 at 9° from the normal to the bc plane, with a harmonic mean of 20.8.", "The remaining notes are on the crystal's structure and ground state.", "The magnetic order is undecided, since the lowest states are too close to rank with confidence."]}, "run_times": {"this_property": ["r²SCAN single point with band energies, 16 runs (22 atoms, 200 k-points, spin-polarised): from 78 s (bands at 50 k-points) to 6.2 min (bands at 320 k-points) on 16 vCPUs (AMD EPYC), summing to 56 min.", "BoltzTraP2, band interpolation and Boltzmann transport, 5 runs (22 atoms): from 4 s (26 bands, 50 irreducible k-points) to 34 s (28 bands, 2,540 irreducible k-points) on 4 vCPUs (Intel Xeon), summing to 56 s.", "Together these used 15 vCPU-hours."]}}